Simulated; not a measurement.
{"formula": "SrSe2", "space_group": "Pnma", "property": "refractive index and optical absorption", "method": {"name": "r²SCAN+rVV10 by independent particles, moved to HSE06's gap, without excitons, local fields, phonons or spin–orbit coupling", "program": "dft", "known_error": "In our tests on 54 crystals with direct gaps over 1.2 eV, it missed the refractive index measured below the gap by 3% on average, while Abbe numbers were about a quarter too high, and absorption near the edge was often only half the measured."}, "notes": ["Coordinates of k are in the reciprocal axes of the conventional cell."], "caution": "The crystal's structure or ground state is in some doubt; see the notes after the results.", "values": {"refractive_index_at_long_wavelengths": 3.74, "electronic_permittivity": 14.4, "refractive_index_at_589_nm": 4.67, "refractive_index_at_589_nm_by_polarisation": {"along a": 3.89, "along b": 7.05, "along c": 3.07}, "birefringence_at_long_wavelengths": 1.52, "birefringence_at_589_nm": 3.978, "abbe_number": null, "onset_of_direct_absorption_at_1_per_μm_eV": 1.15, "onset_above_band_gap_eV": 0.23, "onset_of_direct_absorption_at_10_per_μm_eV": 1.38, "direct_absorption_at_589_nm_per_μm": 41, "efficiency_of_an_ideal_solar_cell_0.5_μm_thick_by_direct_absorption_percent": 24.5}, "structure": {"cell": {"a": 7.413, "b": 4.055, "c": 10.375}, "sites": [["Sr", "4c", 0.1822, 0.25, 0.1502], ["Se", "4c", 0.0976, 0.25, 0.4577], ["Se", "4c", 0.1364, 0.25, 0.8432]], "relaxed_in": "r²SCAN+rVV10", "starting_structure": "a calculated one from the Alexandria database"}, "ground_state": {"method": "r²SCAN+rVV10", "program": "dft", "energy_above_hull_meV_per_atom": 73, "magnetic_order": "none"}, "notes_on_the_results": {"notes": ["Every transition is moved up by 0.27 eV, which makes the least direct gap 1.14 eV, as in HSE06. The band gap in HSE06 is 0.93 eV, and without phonons nothing is absorbed between the two.", "The transition across r²SCAN+rVV10's least direct gap, at a point near k = (0.33, 0, 0), is allowed: its Kane energy 2|p|²/m is 1.14 eV, as a mean over polarisations (3.4 along a, 0.00 along b and 0.00 along c).", "Some polarisation reaches 1 per μm at 1.14 eV, and at 1.33 eV all of them do, a spread of 0.19 eV. By axis, it is first reached at 1.14 eV along a, 1.29 eV along b and 1.33 eV along c.", "Up to 8 eV, the mean ε₂, smoothed by 0.1 eV, has peaks of 14 at 1.6 eV, 26 at 2.2 eV, 17 at 3.2 eV and 6.3 at 6.7 eV.", "Light of 589 nm lies above the direct gap, so the index there is the real part of a complex one, which we haven't tested and which can change fast with the wavelength. The mean index doesn't rise from 656 nm to 486, where it is 4.25 and 3.55, so it has no Abbe number.", "The mean indices, the absorption, its onsets and the efficiency are from n and k averaged over the three principal polarisations, whose permittivities are the eigenvalues of the complex tensor. The electronic permittivity is the mean of those eigenvalues in the static limit, and so needn't be the mean index squared. At 589 nm the three polarisations have indices of 3.07, 3.89 and 7.05, and coefficients 4πk/λ of 14, 22 and 87 per μm. Where the polarisations differ much, a real film or powder can be far from their mean, depending on its grains' size and orientation.", "Sunlight (AM1.5G) offers 51.8 mA/cm² above the band gap of 0.93 eV, of which a film 500 nm thick on a mirror, with no reflection at its front, absorbs 41.9 by direct transitions. With only the radiative loss of a perfect absorber with that gap, a film's efficiency would be 24.5%.", "The onsets share the error of HSE06's gap. In our tests on 27 semiconductors to which it gave under 1 eV, HSE06 missed the measured gap by 0.2 eV on average.", "The remaining notes are on the crystal's structure and ground state.", "Another structure of this formula, one built by analogy in space group I4/mcm, lies 67 meV per atom below the crystal.", "At its size, the gap in r²SCAN+rVV10 is typically 20 to 40% too narrow, by our tests, and can be under half the real one."]}, "run_times": {"this_property": ["HSE06 single point with band energies (12 atoms, 72 k-points, bands at 5 k-points): 72 s on 16 vCPUs (Intel Xeon).", "r²SCAN+rVV10 single point with independent-particle optics (12 atoms, 120 k-points, 60-point k-mesh for the optics, 161 bands, k·p interpolation between the k-points): 1.9 min on 4 vCPUs (AMD EPYC).", "r²SCAN+rVV10 single point with independent-particle optics (12 atoms, 120 k-points, 1 k-point for the optics, 39 empty bands): 31 s on 4 vCPUs (AMD EPYC).", "Together these used 29 vCPU-minutes."]}}